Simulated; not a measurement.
{"formula": "Tl2CdBr8", "space_group": "C2/m", "property": "band gap", "method": {"name": "HSE06, without phonons or spin–orbit coupling, but for the values that name the coupling", "program": "dft", "known_error": "In our tests on 31 oxides and halides of Zn, Cd, Ga, In, Ge, Sn or Sb, HSE06's gap was nearly always narrower than the measured one, by 0.55 eV on average."}, "notes": ["The change that spin–orbit coupling makes to the gap is from HSE06 made self-consistent with it."], "caution": "The crystal's structure or ground state is in some doubt; see the notes after the results.", "values": {"band_gap_eV": 2.28, "gap_type": "direct", "valence_top_at": "Γ", "conduction_bottom_at": "Γ", "least_direct_gap_eV": 2.28, "band_gap_with_spin_orbit_eV": 2.17, "least_direct_gap_with_spin_orbit_eV": 2.17}, "structure": {"cell": {"a": 14.111, "b": 7.842, "c": 6.628, "beta": 86.38}, "sites": [["Tl", "4i", 0.1792, 0, 0.3896], ["Cd", "2a", 0, 0, 0], ["Br", "4i", 0.1792, 0, 0.784], ["Br", "4i", 0.3528, 0, 0.2667], ["Br", "8j", 0.0751, 0.2454, 0.2449]], "relaxed_in": "r²SCAN+rVV10", "starting_structure": "a calculated one from the Alexandria database"}, "ground_state": {"method": "r²SCAN+rVV10", "program": "dft", "energy_above_hull_meV_per_atom": 49, "band_gap_eV": 1.54, "band_gap_with_spin_orbit_eV": 1.46, "magnetic_order": "none"}, "notes_on_the_results": {"notes": ["The remaining notes are on the crystal's structure and ground state.", "The crystal's relaxation moved far from the starting structure."]}, "run_times": {"this_property": ["HSE06 single point with band energies (11 atoms, 30 k-points, bands at 5 k-points): 14 s on 16 vCPUs (Intel Xeon).", "HSE06 single point (11 atoms, 18 k-points): 8 s on 16 vCPUs (Intel Xeon).", "HSE06+SOC single point (11 atoms, 18 k-points): 61 s on 16 vCPUs (Intel Xeon).", "Together these used 22 vCPU-minutes."]}}